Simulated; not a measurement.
{"formula": "Ti2AlC", "space_group": "P6_3/mmc", "property": "relaxed structure and ground state", "method": {"name": "r²SCAN0", "program": "dft", "in_general": "The crystal is relaxed with density functional theory in a plane-wave PAW code, using r²SCAN0, a hybrid of r²SCAN with a quarter of exact exchange, with spin. DFT starts from a learned potential's guess (PET-MAD or PET-OMat) where that lies near the starting structure, and from the starting structure too where the guess goes far. A few collinear magnetic orders are tried wherever a moment survives, and the relaxation keeps the starting symmetry unless such an order lowers it. All this is at 0 K, for perfectly ordered crystals, without zero-point energy, spin–orbit coupling, a Hubbard U or long-range dispersion forces. Here r²SCAN relaxes each crystal first and searches its magnetic orders. r²SCAN0 then relaxes it again on a coarser k-mesh, and its energy is corrected to the usual mesh by the change that r²SCAN shows between the two. In HSE06, where we tested it, that leaves an error of about 2 meV per atom in an insulator, and up to 20 in a metal. Where both functionals give a crystal no moments and a gap of over 0.15 eV, and r²SCAN shows that the coarser mesh displaces its structure, that is corrected in the same way."}, "notes": ["r²SCAN0 began from r²SCAN's result, and ran on a coarser k-mesh. Its energy is corrected to the usual mesh by the change that r²SCAN shows between the two, which in a metal leaves it uncertain by 5 to 20 meV per atom."], "values": {"volume_Å3_per_atom": 13.62, "density_g_per_cm3": 4.11, "formation_energy_eV_per_atom": -0.834, "band_gap_eV": 0.0, "magnetic_order": "ferromagnetic", "net_spin_moment_μB_per_formula_unit": 0.23, "largest_atomic_spin_moment_μB": 0.06}, "structure": {"cell": {"a": 3.039, "c": 13.629}, "sites": [["Ti", "4f", "1/3", "2/3", 0.5834], ["Al", "2c", "1/3", "2/3", 0.25], ["C", "2a", 0, 0, 0]], "relaxed_in": "r²SCAN0", "starting_structure": "a calculated one from the Materials Project", "before_relaxation": {"space_group": "P6_3/mmc", "cell": {"a": 3.057, "c": 13.686}, "sites": [["Ti", "4f", "1/3", "2/3", 0.584], ["Al", "2c", "1/3", "2/3", 0.25], ["C", "2a", 0, 0, 0]]}}, "notes_on_the_results": {"notes": ["Relaxed Ti₂AlC: space group P6_3/mmc, 8 atoms in the primitive cell, 13.62 Å³ per atom, 4.11 g/cm³", "Neighbours: Ti has 3 C at 2.09 Å, 3 Al at 2.87 Å and 9 Ti (3 at 2.87 and 6 at 3.04 Å). Al has 6 Ti at 2.87 Å and 6 Al at 3.04 Å [anticuboctahedron]. C has 6 Ti at 2.09 Å [CTi₆ octahedron, angles 87 to 93°].", "Formation energy: −0.834 eV per atom, from ω-Ti (space group P6/mmm, ferrimagnetic in the lowest state that our search found in r²SCAN0, unlike the real metal; r²SCAN0 puts this form 99 meV per atom lower than hcp Ti), fcc Al (space group Fm-3m) and graphite (space group P6_3/mmc).", "Magnetism: ferromagnetic, with a net moment of 0.23 μB per formula unit (μ₀M = 0.050 T). The moments within atomic spheres, whose radii are about 0.4 of each atom's shortest bond and so grow with it, are Ti 0.06 μB. r²SCAN gives smaller moments or none. These came from a start with parallel high spins in r²SCAN0, which ended 2 meV per atom below its run from r²SCAN's state, before any atom moved. Opposed spins of that size weren't tried, so they may lie lower.", "r²SCAN had relaxed the crystal to 13.86 Å³ per atom.", "Band gap (r²SCAN0): none, so it is a metal."]}, "run_times": {"this_calculation": ["r²SCAN single point, 11 runs (8 atoms): from 4 s (128 k-points) to 43 s (1,024 k-points, spin-polarised) on 4 vCPUs, summing to 3.1 min.", "r²SCAN relaxation (8 atoms, 432 k-points, 5 steps): 37 s on 4 vCPUs (Intel Xeon).", "r²SCAN0 single point, 3 runs (8 atoms, 128 k-points): from 25 s to 43 s (spin-polarised) on 16 vCPUs (AMD EPYC), summing to 1.8 min.", "r²SCAN0 relaxation, 2 runs (8 atoms, 128 k-points): 90 s (6 steps) and 2.1 min (spin-polarised, 4 steps) on 16 vCPUs (AMD EPYC).", "Together these used 1.7 vCPU-hours."]}}